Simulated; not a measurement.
{"formula": "Y6InSi2Te3", "space_group": "C2/m", "property": "plasma frequency and Fermi velocity", "method": {"name": "r²SCAN+rVV10", "program": "The DFT code and BoltzTraP2 26.3.1", "known_error": "In our tests on 28 metals, its plasma frequencies missed the measured ones by 13% in the median and were mostly too high, most of all in the magnets Fe and FeSn, at 1.7 and 2.6 times the measured."}, "notes": ["BoltzTraP2 interpolated the bands from 1352 irreducible k-points. The sums over the Fermi surface are at 300 K, without spin–orbit coupling. The plasma frequency is Drude's, unscreened. All electrons are taken to have one mean free path λ, which isn't calculated. Correlations that make electrons heavier are left out."], "values": {"plasma_frequency_eV": 2.0, "rms_fermi_velocity_1e5_m_per_s": 3.65, "resistivity_times_mean_free_path_1e-16_ohm_m2": 47.3, "lowest_plasma_frequency_eV": 1.49, "highest_plasma_frequency_eV": 2.39, "resistivity_times_mean_free_path_along_best_axis_1e-16_ohm_m2": 33.3, "resistivity_times_mean_free_path_along_worst_axis_1e-16_ohm_m2": 78.9}, "structure": {"cell": {"a": 18.87, "b": 4.21, "c": 8.745, "beta": 105.09}, "sites": [["Y", "4i", 0.1675, 0, 0.1057], ["Y", "4i", 0.1748, 0, 0.5647], ["Y", "4i", 0.4914, 0, 0.7454], ["In", "2a", 0, 0, 0], ["Si", "4i", 0.3331, 0, 0.6667], ["Te", "2c", 0, 0, 0.5], ["Te", "4i", 0.3352, 0, 0.1691]], "relaxed_in": "r²SCAN+rVV10", "starting_structure": "a calculated one from the Alexandria database"}, "ground_state": {"method": "r²SCAN+rVV10", "program": "dft", "energy_above_hull_meV_per_atom": 85, "magnetic_order": "none"}, "notes_on_the_results": {"notes": ["The plasma frequency is 2.39 eV along b, 2.01 at 17° from the normal to the bc plane and 1.49 at 17° from c, with a root mean square of 2.00. On their own k-mesh, these sums have 0.32 states per eV and atom at the Fermi level.", "The resistivity times λ is 33.3 × 10⁻¹⁶ Ω m² along b, 48.2 at 17° from the normal to the bc plane and 78.9 at 17° from c, with a harmonic mean of 47.3."]}, "run_times": {"this_property": ["r²SCAN+rVV10 single point with band energies, 7 runs (12 atoms, 160 k-points): from 15 s (bands at 320 k-points) to 74 s (bands at 1,352 k-points) on 16 vCPUs, summing to 4.5 min.", "BoltzTraP2, band interpolation and Boltzmann transport, 4 runs (12 atoms): from 2 s (6 bands, 69 irreducible k-points) to 8 s (7 bands, 1,352 irreducible k-points) on 4 vCPUs (Intel Xeon), summing to 16 s.", "Together these used 73 vCPU-minutes."]}}